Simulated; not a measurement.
{"formula": "Ca4Ag3", "space_group": "R-3m", "property": "orbital make-up of the electronic states", "method": {"name": "r²SCAN, with Löwdin's projections of the states", "program": "our DFT code", "known_error": "In our tests on 61 crystals, our DFT code and VASP agreed within 0.05 eV on a centre and 1 point on a share nine times in ten, but another choice of orbitals often changes a share by 10 to 60% of itself, and typically moves a centre by 0.1 eV, or by 0.3 for an early metal's d and 0.7 for a metal's p."}, "notes": ["Our DFT code projects the states on free atoms' orbitals, made orthogonal by Löwdin's method, and our own script averages over energy, so counts and shares are approximate.", "A shell's centre is the mean energy of the middle 80% of its filled states, over all its element's atoms, and its marks are the means around their 10% and 90% points. Its count includes its share of the bonds, so a formally empty shell has one too.", "Energies are from the Fermi level, and states are counted down to −12 eV. A shell may have gaps between its marks, so its centre is a mean and needn't be a level. Weight in a distant band can pull a mark far out, and the centre too.", "Densities of states are of both spins, and are converged to about 5%, except beside narrow peaks and in dips. Those at the Fermi level are averaged over about 0.1 eV, so beside a steep edge they take in its tail.", "The rest of the states lies in shells that aren't named, such as most elements' outer s, or in no orbital, as between the atoms. Most metals' empty p shells aren't projected on, so their neighbours' counts and shares take in part of that weight.", "The empty d shell of Ca is projected on for the shares, and not for the counts.", "The d shell of Ca is wide enough to take in part of the neighbours' states, so its weight at the Fermi level can be too high."], "structure": {"cell": {"a": 5.202, "c": 25.407}, "sites": [["Ca", "6c", 0, 0, 0.1254], ["Ca", "6c", 0, 0, 0.3757], ["Ag", "3a", 0, 0, 0], ["Ag", "6c", 0, 0, 0.2518]], "relaxed_in": "r²SCAN", "starting_structure": "a calculated one from the Alexandria database"}, "values": {"filled_shells": {"Ag 4d": {"electrons_per_atom": 9.9, "centre_eV": -5.14, "lower_mark_eV": -5.4, "upper_mark_eV": -4.8}}, "states_at_the_fermi_level_per_eV_per_atom": 0.91, "mean_states_per_eV_per_atom_in_ranges_from_the_fermi_level": {"−1.5 to 0 eV": 0.42, "−0.3 to 0 eV": 0.59, "0 to 0.3 eV": 0.91, "0 to 1.5 eV": 0.76}, "shares_at_the_fermi_level_percent": {"Ca 3d": 61, "Ag 4d": 1, "the rest": 38}, "states_at_the_fermi_level_per_eV_per_atom_of_its_element": {"Ca 3d": 0.97, "Ag 4d": 0.027}}, "ground_state": {"method": "r²SCAN", "program": "our DFT code", "energy_above_hull_meV_per_atom": 64, "magnetic_order": "none"}, "notes_on_the_results": {"notes": ["Within 1.5 eV of the Fermi level the density of states, per eV and atom and averaged over about 0.1 eV, is highest (1.01) at +0.05 eV. Within 1.5 eV of the Fermi level it is lowest (0.25) at −1.15 eV."]}, "run_times": {"this_property": ["Our DFT code, r²SCAN single point with density of states, 2 runs (7 atoms, 8×8×8 k-mesh, 15×15×15 k-mesh for the density of states): 21 to 28 s each on 16 vCPUs (AMD EPYC).", "Of these, the runs added for the analysis of the shells (methods run: r²SCAN) used 7.5 vCPU-minutes.", "Of these, the runs added for the analysis of the Fermi level (methods run: r²SCAN) used 5.6 vCPU-minutes.", "A calculation may also rest on runs that weren't added for it."]}}